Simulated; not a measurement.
{"formula": "Mg3Ir2Cu", "space_group": "Cmmm", "property": "plasma frequency and Fermi velocity", "method": {"name": "r²SCAN", "program": "The DFT code and BoltzTraP2 26.3.1", "known_error": "In our tests on 28 metals, its plasma frequencies missed the measured ones by 13% in the median and were mostly too high, most of all in the magnets Fe and FeSn, at 1.7 and 2.6 times the measured."}, "notes": ["BoltzTraP2 interpolated the bands from 908 irreducible k-points. The sums over the Fermi surface are at 300 K, without spin–orbit coupling. The plasma frequency is Drude's, unscreened. All electrons are taken to have one mean free path λ, which isn't calculated. Correlations that make electrons heavier are left out."], "values": {"plasma_frequency_eV": 5.24, "rms_fermi_velocity_1e5_m_per_s": 8.29, "resistivity_times_mean_free_path_1e-16_ohm_m2": 15.8, "lowest_plasma_frequency_eV": 4.19, "highest_plasma_frequency_eV": 5.73, "resistivity_times_mean_free_path_along_best_axis_1e-16_ohm_m2": 13.2, "resistivity_times_mean_free_path_along_worst_axis_1e-16_ohm_m2": 24.2}, "structure": {"cell": {"a": 4.297, "b": 12.942, "c": 3.188}, "sites": [["Mg", "2a", 0, 0, 0], ["Mg", "4i", 0, 0.3283, 0], ["Ir", "4j", 0, 0.1605, 0.5], ["Cu", "2c", 0.5, 0, 0.5]], "relaxed_in": "r²SCAN", "starting_structure": "a calculated one from the Alexandria database"}, "ground_state": {"method": "r²SCAN", "program": "dft", "energy_above_hull_meV_per_atom": 39, "magnetic_order": "none"}, "notes_on_the_results": {"notes": ["The plasma frequency is 5.73 eV along b, 5.67 along a and 4.19 along c, with a root mean square of 5.24. On their own k-mesh, these sums have 0.23 states per eV and atom at the Fermi level.", "The resistivity times λ is 13.2 × 10⁻¹⁶ Ω m² along b, 13.7 along a and 24.2 along c, with a harmonic mean of 15.8."]}, "run_times": {"this_property": ["r²SCAN single point with band energies, 3 runs (6 atoms, 480 k-points): from 12 s (bands at 152 k-points) to 17 s (bands at 320 k-points) on 4 vCPUs (AMD EPYC), summing to 45 s.", "r²SCAN single point with band energies, 2 runs (6 atoms, 480 k-points): 7 s (bands at 375 k-points) and 9 s (bands at 908 k-points) on 16 vCPUs (AMD EPYC).", "BoltzTraP2, band interpolation and Boltzmann transport, 3 runs (6 atoms): from 9 s (4 bands, 152 irreducible k-points) to 12 s (5 bands, 908 irreducible k-points) on 4 vCPUs (Intel Xeon), summing to 30 s.", "Together these used 9.3 vCPU-minutes."]}}